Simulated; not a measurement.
{"formula": "Ca2Ge", "space_group": "Fm-3m", "property": "point defect", "of": {"defect": "Ga on Ge's site"}, "method": {"name": "r²SCAN supercell at one k-point, searched from several starting structures in PBEsol, corrected for its size, and set against HSE06's band edges", "program": "VASP 6.6.1, with our DFT code for the band edges and the permittivity, and pydefect 0.10.1 for the correction", "known_error": "Twenty-four acceptors' levels were 0.26 eV from measured ones on average, and mostly too deep; formation energies were 0.5 eV off for Schottky and Frenkel pairs, nearly all in halides, and a like calculation of neutral oxygen vacancies was 0.8 eV off."}, "caution": "Some of these results are doubtful; see the notes after them.", "values": {"host_band_gap_eV": 1.03, "stable_charges": [1, 0, -1], "transition_levels": [{"charges": "+1/0", "above_valence_band_eV": 0.53, "below_conduction_band_eV": 0.5}, {"charges": "0/-1", "above_valence_band_eV": 0.93, "below_conduction_band_eV": 0.1}], "formation_energy_with_fermi_level_at_valence_band_top_eV": {"+2": 0.11, "+1": 0.06, "0": 0.59, "-1": 1.52}, "formation_energy_with_fermi_level_in_mid_gap_eV": 0.57, "growth_for_these_energies": {"favours_the_defect": "most", "chemical_potentials_from_elements_at_0_K_eV": {"Ga": -0.97, "Ge": -1.93}, "in_equilibrium_with": ["solid Ca₈Ga₇ (structure by analogy)", "solid Ca₂₈Ga₁₁ from the Materials Project"]}, "unpaired_electrons": {"+1": 2, "0": 1, "-1": 0}}, "structure": {"cell": {"a": 7.172}, "sites": [["Ca", "8c", 0.25, 0.25, 0.25], ["Ge", "4a", 0, 0, 0]], "relaxed_in": "r²SCAN", "starting_structure": "a calculated one from the Materials Project"}, "ground_state": {"method": "r²SCAN", "program": "our DFT code", "energy_above_hull_meV_per_atom": 0, "magnetic_order": "none"}, "notes_on_the_results": {"notes": ["Charges from +3 to −1 were calculated, in a supercell of 48 atoms whose images lie 12.4 Å apart. There, at one mean-value k-point, away from Γ, VASP relaxed 15 defect structures with PBEsol, and then, with r²SCAN, the best at each charge that the defect held. A relaxation stops, often at its first step in the second functional, once it is predicted to gain under 4 meV more in the first or 8 meV in the second, and that gain is counted. One that runs out of steps may have up to 50 meV left. The size correction (after Kumagai and Oba) uses a static permittivity of 15.9.", "Aligned by the mean electrostatic potential, HSE06's valence-band top lies 0.20 eV below r²SCAN's, and its conduction-band bottom 0.02 eV above r²SCAN's, whose gap is 0.81 eV with the supercell's settings. Unless it is said below, a deep level stays put while those edges move, so its depth changes by that edge's shift.", "At a charge of −1, it has 8 Ca at 3.10 Å, where Ge had 8 Ca at 3.11 Å. At a charge of 0, with one unpaired electron and 46% of the atoms' spin on one Ga, it has 8 Ca at 3.14 Å, where Ge had 8 Ca at 3.11 Å. At a charge of +1, with two unpaired electrons and 46% of the atoms' spin on one Ga, it has 8 Ca at 3.18 Å, where Ge had 8 Ca at 3.11 Å.", "With the Fermi level at the valence-band top, the formation energy is 1.31 eV at a charge of +3. By these runs that charge is never stable, and in a larger cell the defect may not keep it.", "The level (0/−1) lies so near the conduction-band bottom that the charge −1 may not be stable. Each charge's spin was chosen at a k-point that splits degenerate levels, and in PBEsol unless another came close there, so a higher one may be the true one. Only the nearest neighbours are listed, so longer bonds may be left out.", "The remaining notes are on the crystal's structure and ground state.", "At its size, the gap in r²SCAN is typically 20 to 40% too narrow, by our tests, and can be under half the real one."]}, "run_times": {"this_property": ["Our DFT code, r²SCAN single point (3 atoms, 5×5×5 k-mesh): 4 s on 4 vCPUs (Intel Xeon).", "Our DFT code, HSE06 single point with band energies (3 atoms, 6×6×6 k-mesh, bands at 2 k-points): 12 s on 16 vCPUs (Intel Xeon).", "Our DFT code, r²SCAN single point with band energies (3 atoms, 6×6×6 k-mesh, bands at 4 k-points): 5 s on 4 vCPUs (Intel Xeon).", "Our DFT code, r²SCAN DFPT Γ-point phonons, permittivity and Born charges with their ground state (3 atoms, 6×6×6 k-mesh, further k-points of its own for the field's response): 25 s on 4 vCPUs (Intel Xeon).", "pydefect, finite-size charge corrections, 22 runs: 1 to 3 s each on 4 vCPUs, summing to 45 s.", "Its runs, timed or not, include those on the perfect crystal, and any on an element, but not those behind its hull of competing phases."]}}